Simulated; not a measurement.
{"title": "Ligand exchange on a hydrogen-ended face, on Ge(111), with one H on each top Ge atom: SiH₃(NiPr₂) binds at Ge–H and loses NiPr₂ as HNiPr₂", "sort": "ligand exchange on a hydrogen-ended face", "process": "Steps of this sort occur in a precursor's half-cycle of atomic layer deposition. These molecules and this surface are one of many combinations that were calculated for comparison, and need not be a working process.", "equation": "Ge–H* + SiH₃(NiPr₂) → Ge–SiH₃* + HNiPr₂", "notation": "A star marks what is bound to the surface. NiPr₂ is diisopropylamido.", "surface": "Ge(111), with one H on each top Ge atom", "molecules": ["SiH₃(NiPr₂), (diisopropylamino)silane (DIPAS)", "HNiPr₂, diisopropylamine"], "series": [{"series": "on several surfaces: SiH₃(NiPr₂) binds at X–H and loses NiPr₂ as HNiPr₂", "what_changes": "the surface", "here": "Ge(111), with one H on each top Ge atom"}], "method": {"slab": "The slab was cut from the bulk crystal, with 3 bilayers and an H-capped back. The lowest bilayer and its H are held. The cell has r²SCAN+rVV10's own lattice constants. For this record DFT relaxed all but the 27 held atoms of the slab's 72 (Ge₅₄H₁₈), in a periodic cell of 12.00 by 12.00 Å at 120° (1.25 nm²) that is 27.5 Å high.", "dft": "Plane-wave PAW DFT in our DFT code, with a cutoff of 510 eV (around which the plane waves fade out), a 2×2 mesh of k-points shifted from Γ by 0.5 and 0.5 of a step, Gaussian smearing of 0.01 eV and a dipole correction. Each gas is one molecule in a box, at the same cutoff. Structures were converged on r²SCAN+rVV10's own forces, to 0.03 eV/Å unless a doubt says otherwise, by our optimiser, in which a learned potential only chooses the next point. Each energy is then a single point with a search for lower electronic states, magnetic ones included. The values in HSE06-D3(BJ), rev-vdW-DF2, RPBE and ωB97M-V are such single points on r²SCAN+rVV10's structures, and not those methods' own minima or saddles. RPBE has no dispersion term, so can put a state that dispersion binds, as it does a large adsorbed molecule, far too high.", "search": "Paths were searched with the potential PET-MAD (PET-MAD-S 1.6, learned from r²SCAN without spin), with D3(BJ) added. From 1 choice of reacting atoms it relaxed 245 poses with the bonds half made, tried to climb from 37 of them to saddles, and drove the bonds from 20 other starts, and found 21 paths, repeats included. A second learned potential made 133 further searches for saddles and relaxed 200 poses of the adsorbed gas. 4 of the lowest paths were then tried in DFT. The record gives one that runs downhill from the gas if there is one, and otherwise the lowest, preferring those without side reactions. Each saddle has a negative curvature in DFT, and was followed down on both sides. A lower path, or another reaction altogether, may exist. Any barrier between the gas and the path's start wasn't searched for in DFT.", "zero_point_terms": "They are harmonic, from the vibrations of 14 atoms at and around the reacting bonds, with all the others held. Each is for r²SCAN+rVV10's own states, and needn't suit a method whose value is between others. None is given for a value whose free molecule isn't wholly among those atoms.", "warnings": "The optimiser's points go through the program's interface for dynamics, which can warn of a trajectory's energy whenever the search jumps to an unrelated structure. A real change of electronic state at a given structure shows against its single point, and is then listed as a doubt."}, "known_errors": ["This sort of step hasn't been checked against measurements. Where 17 of our saddles' energies from the gas were set against experiments, mostly for small molecules on silicon and metals, r²SCAN+rVV10 was off by 0.38 eV on average (70% of their mean size), and too low in 16. On the same structures the error was 0.30 eV (55%) in rev-vdW-DF2, 0.28 eV (51%) in RPBE.", "In 97 random steps of this kind, searched with one potential, a second search with twice the tries found a path more than 0.1 eV lower, or one with no barrier, in 16, where barriers averaged 0.9 eV. Three slower ones hadn't ended, and neither search can find a mechanism that wasn't among its routes.", "On our structures, mostly of non-metals, VASP's single points repeated 133 of r²SCAN+rVV10's barriers to 0.008 eV on average (1% of their mean size), and 159 reaction energies to 0.012 eV (1%). A finer k-mesh moved such values by under 0.01 eV on average (under 1%), and by 0.17 eV at most.", "Energies are electronic ones, extrapolated to no smearing, with no zero-point, thermal or entropy terms and no spin–orbit coupling. They hold for this slab and coverage, and the slab's size wasn't varied for this case."], "doubts": ["Some of these results are doubtful; see the notes after them."], "reacting_bonds": {"site_and_mechanism": "at a GeH bonded to three Ge, with that group's own hydrogen", "bonds_to_form": ["H67–N80", "Si73–Ge49"], "bonds_to_break": ["Ge49–H67"], "bonds_free_to_break_or_stay": ["Si73–N80"]}, "outcome": "Two saddles were found on the path.", "values": [{"quantity": "barrier", "definition": "The energy of saddle 2 less that of the path's start. It's the path's largest rise from a minimum to a later saddle. In HSE06-D3(BJ) and RPBE, another of the path's saddles or minima gives a larger value, which is the one given.", "eV": {"r²SCAN+rVV10": 0.67, "HSE06-D3(BJ)": 0.66, "rev-vdW-DF2": 0.61, "RPBE": 0.9, "ωB97M-V": 0.86}, "agreement": "The slab's 4 methods with dispersion span 0.25 eV, or 37% of r²SCAN+rVV10's value.", "zero_point_term_to_add_eV": {"r²SCAN+rVV10": 0.12}}, {"quantity": "saddle's energy from the gas", "definition": "The energy of saddle 2 less that of the reactants apart. It's negative where the saddle lies below the gas's level. In HSE06-D3(BJ) and RPBE, another of the path's saddles or minima gives a larger value, which is the one given.", "eV": {"r²SCAN+rVV10": 0.25, "HSE06-D3(BJ)": 0.08, "rev-vdW-DF2": 0.21, "RPBE": 1.28, "ωB97M-V": 0.31}, "agreement": "The slab's 4 methods with dispersion agree on the sign, and span 0.23 eV, or 92% of r²SCAN+rVV10's value. RPBE, without dispersion, has the same sign as r²SCAN+rVV10."}, {"quantity": "reverse barrier", "definition": "The energy of saddle 2 less that of the path's end. It's the largest such rise on the way back from the path's end. In HSE06-D3(BJ) and RPBE, another of the path's saddles or minima gives a larger value, which is the one given.", "eV": {"r²SCAN+rVV10": 0.53, "HSE06-D3(BJ)": 0.63, "rev-vdW-DF2": 0.53, "RPBE": 1.03, "ωB97M-V": 0.62}, "agreement": "The slab's 4 methods with dispersion span 0.10 eV, or 19% of r²SCAN+rVV10's value.", "zero_point_term_to_add_eV": {"r²SCAN+rVV10": 0.04}}, {"quantity": "largest rise", "definition": "Each method's own largest rise from one state to a later one, between the reactants and the products, among the states that it calculated. In r²SCAN+rVV10 it's from the path's start to saddle 2.", "eV": {"r²SCAN+rVV10": 0.67, "HSE06-D3(BJ)": 0.66, "rev-vdW-DF2": 0.61, "RPBE": 1.28, "ωB97M-V": 0.86}, "agreement": "The slab's 4 methods with dispersion span 0.25 eV, or 37% of r²SCAN+rVV10's value.", "zero_point_term_to_add_eV": {"r²SCAN+rVV10": 0.12}}, {"quantity": "adsorption energy", "definition": "The energy of the path's start less that of the reactants apart. It's negative where the gas binds, before it reacts. Only places near the reacting sites were searched.", "eV": {"r²SCAN+rVV10": -0.42, "HSE06-D3(BJ)": -0.58, "rev-vdW-DF2": -0.39, "RPBE": 0.38, "ωB97M-V": -0.54}, "agreement": "The slab's 4 methods with dispersion agree on the sign, and span 0.19 eV, or 45% of r²SCAN+rVV10's value. RPBE, without dispersion, has the opposite sign to r²SCAN+rVV10."}, {"quantity": "reaction energy", "definition": "The energy of the products apart less that of the reactants apart. It's negative where the step releases energy. The surface after was relaxed from this path's end, and may not be in its lowest form.", "eV": {"r²SCAN+rVV10": -0.15, "HSE06-D3(BJ)": -0.32, "rev-vdW-DF2": -0.18, "RPBE": -0.21, "ωB97M-V": -0.11}, "agreement": "The slab's 4 methods with dispersion agree on the sign, and span 0.21 eV, or 140% of r²SCAN+rVV10's value. RPBE, without dispersion, has the same sign as r²SCAN+rVV10."}, {"quantity": "reaction energy before anything leaves", "definition": "The energy of the path's end less that of the reactants apart.", "eV": {"r²SCAN+rVV10": -0.28, "HSE06-D3(BJ)": -0.55, "rev-vdW-DF2": -0.32, "RPBE": 0.26, "ωB97M-V": -0.31}, "agreement": "The slab's 4 methods with dispersion agree on the sign, and span 0.27 eV, or 96% of r²SCAN+rVV10's value. RPBE, without dispersion, has the opposite sign to r²SCAN+rVV10."}, {"quantity": "desorption energy of what leaves", "definition": "The energy of the products apart less that of the path's end. It includes the surface's relaxation afterwards, and no barrier to it was searched for.", "eV": {"r²SCAN+rVV10": 0.13, "HSE06-D3(BJ)": 0.23, "rev-vdW-DF2": 0.14, "RPBE": -0.47, "ωB97M-V": 0.2}, "agreement": "The slab's 4 methods with dispersion agree on the sign, and span 0.10 eV, or 77% of r²SCAN+rVV10's value. RPBE, without dispersion, has the opposite sign to r²SCAN+rVV10."}], "notes": ["Where two minima follow each other on the path, the saddle between them wasn't located. They can differ in conformation or in bonding.", "A separate search over sites and conformers found no product of this equation alone that lies more than 0.05 eV below this path's.", "No rate is given, since the barrier or the vibrations that were calculated don't support one.", "HSE06-D3(BJ)'s values are less sure, since the program warned of saddle 1 (dispersion reference change)."], "states": {"about": "All of these are r²SCAN+rVV10's, unless a key names another method. An atom's number is its place in the cell, and a bonded neighbour is any atom within about 1.3 times the sum of the covalent radii, which at a saddle can be a mere contact. Energies count from the surface before the step, with any arriving gas far away. An imaginary wavenumber is from DFT's curvature along a direction that the optimiser's model gave, so its size is a lower limit. Stiff vibrations are the harmonic ones above 1300 cm⁻¹, of the atoms around the reacting bonds alone. Bader's charges are left out where their basins were doubtful, and on a slab with covalent bonds between like atoms, where their signs can mislead. Löwdin's are on another scale, and are too positive by the electrons that their orbitals miss, as their mean shows. A slab's gap and edges are those of the whole thin slab at its k-points, surface states and underside included, so they aren't the material's own. Those points omit Γ, so they can overstate even the slab's gap, and serve only to compare states. Where a molecule has no bound empty level, its LUMO is a state of its box. The dipole is the whole cell's, and is positive where its positive end is on top.", "in_order": [{"state": "the surface before the step", "is": "a minimum", "lengths_Å": {"Ge49–H67": 1.54}, "stiff_vibrations_per_cm": [2040], "bonded_neighbours_Å": {"Ge49": "H67 1.54, Ge43 2.44, Ge42 2.44, Ge40 2.44", "H67": "Ge49 1.54"}, "loewdin_charges_e": {"Ge49": 0.1, "H67": -0.02, "mean of all atoms": 0.03}, "gap_eV": {"r²SCAN+rVV10": 1.48, "HSE06-D3(BJ)": 1.82}, "band_edges_from_the_vacuum_eV": {"r²SCAN+rVV10": {"highest_filled": -4.68, "lowest_empty": -3.2}, "HSE06-D3(BJ)": {"highest_filled": -4.85, "lowest_empty": -3.02}}, "dipole_e_Å": 0.01}, {"state": "the arriving gas", "is": "a molecule of SiC₆H₁₇N", "lengths_Å": {"Si73–N80": 1.72}, "stiff_vibrations_per_cm": [1373, 1407, 2146, 2210, 2216, 3000, 3028], "bonded_neighbours_Å": {"Si73": "H75 1.48, H76 1.48, H74 1.49, N80 1.72", "N80": "C78 1.47, C81 1.47, Si73 1.72"}, "loewdin_charges_e": {"Si73": 0.83, "N80": -0.51, "mean of all atoms": 0.03}, "homo_lumo_gap_eV": {"r²SCAN+rVV10": 4.97, "HSE06-D3(BJ)": 5.33}}, {"state": "the path's start", "is": "a minimum", "energy_eV": -0.42, "lengths_Å": {"H67–N80": 2.68, "Si73–Ge49": 4.01, "Ge49–H67": 1.54, "Si73–N80": 1.72}, "stiff_vibrations_per_cm": [1367, 1401, 2051, 2148, 2200, 2217, 2997, 3016], "bonded_neighbours_Å": {"Ge49": "H67 1.54, Ge42 2.43, Ge43 2.44, Ge40 2.44", "H67": "Ge49 1.54", "Si73": "H76 1.48, H75 1.49, H74 1.49, N80 1.72", "N80": "C78 1.47, C81 1.47, Si73 1.72"}, "loewdin_charges_e": {"Ge49": 0.09, "H67": -0.03, "Si73": 0.8, "N80": -0.5, "mean of all atoms": 0.03}, "gap_eV": {"r²SCAN+rVV10": 1.48, "HSE06-D3(BJ)": 1.82}, "dipole_e_Å": 0.21}, {"state": "saddle 1", "is": "a saddle", "energy_eV": 0.2, "lengths_Å": {"H67–N80": 1.35, "Si73–Ge49": 3.55, "Ge49–H67": 1.88, "Si73–N80": 1.79}, "angles_deg": {"Ge49–H67–N80": 167, "Si73–N80–H67": 92, "H67–Ge49–Si73": 35, "N80–Si73–Ge49": 64}, "imaginary_wavenumber_per_cm": 1021, "stiff_vibrations_per_cm": [1311, 1375, 1396, 2233, 2275, 2296, 2993, 3055], "bonded_neighbours_Å": {"Ge49": "H67 1.88, Ge42 2.46, Ge43 2.46, Ge40 2.47", "H67": "N80 1.35, Ge49 1.88", "Si73": "H76 1.47, H75 1.47, H74 1.48, N80 1.79", "N80": "H67 1.35, C78 1.50, C81 1.50, Si73 1.79"}, "loewdin_charges_e": {"Ge49": -0.16, "H67": 0.14, "Si73": 0.79, "N80": -0.39, "mean of all atoms": 0.03}, "gap_eV": {"r²SCAN+rVV10": 1.46, "HSE06-D3(BJ)": 1.8}, "dipole_e_Å": 0.98}, {"state": "intermediate 1", "is": "a minimum", "energy_eV": 0.07, "lengths_Å": {"H67–N80": 1.08, "Si73–Ge49": 3.45, "Ge49–H67": 2.27, "Si73–N80": 1.85}}, {"state": "intermediate 2", "is": "a minimum", "energy_eV": 0.18, "lengths_Å": {"H67–N80": 1.07, "Si73–Ge49": 3.52, "Ge49–H67": 2.29, "Si73–N80": 1.86}}, {"state": "saddle 2", "is": "a saddle", "energy_eV": 0.25, "lengths_Å": {"H67–N80": 1.02, "Si73–Ge49": 2.64, "Ge49–H67": 2.84, "Si73–N80": 2.05}, "angles_deg": {"Ge49–H67–N80": 108, "Si73–N80–H67": 105, "H67–Ge49–Si73": 55, "N80–Si73–Ge49": 89}, "imaginary_wavenumber_per_cm": 47, "bonded_neighbours_Å": {"Ge49": "Ge42 2.46, Ge43 2.47, Ge40 2.47, Si73 2.64", "H67": "N80 1.02", "Si73": "H76 1.49, H75 1.50, H74 1.51, N80 2.05, Ge49 2.64", "N80": "H67 1.02, C81 1.50, C78 1.51, Si73 2.05"}, "loewdin_charges_e": {"Ge49": -0.14, "H67": 0.31, "Si73": 0.57, "N80": -0.31, "mean of all atoms": 0.03}, "gap_eV": {"r²SCAN+rVV10": 1.45, "HSE06-D3(BJ)": 1.8}, "dipole_e_Å": 0.83}, {"state": "the path's end", "is": "a minimum", "energy_eV": -0.28, "lengths_Å": {"H67–N80": 1.02, "Si73–Ge49": 2.39, "Ge49–H67": 4.53, "Si73–N80": 3.46}, "bonded_neighbours_Å": {"Ge49": "Si73 2.39, Ge43 2.45, Ge42 2.45, Ge40 2.45", "H67": "N80 1.02", "Si73": "H74 1.48, H76 1.48, H75 1.49, Ge49 2.39", "N80": "H67 1.02, C81 1.46, C78 1.47"}, "loewdin_charges_e": {"Ge49": -0.02, "H67": 0.27, "Si73": 0.44, "N80": -0.42, "mean of all atoms": 0.03}, "gap_eV": {"r²SCAN+rVV10": 1.47, "HSE06-D3(BJ)": 1.82}, "dipole_e_Å": 0.14}, {"state": "the surface after the step", "is": "a minimum", "lengths_Å": {"Si73–Ge49": 2.38}, "stiff_vibrations_per_cm": [2204, 2216, 2217], "bonded_neighbours_Å": {"Ge49": "Si73 2.38, Ge42 2.44, Ge43 2.44, Ge40 2.44", "Si73": "H75 1.48, H76 1.49, H74 1.49, Ge49 2.38"}, "loewdin_charges_e": {"Ge49": -0.02, "Si73": 0.42, "mean of all atoms": 0.03}, "gap_eV": {"r²SCAN+rVV10": 1.48, "HSE06-D3(BJ)": 1.82}, "band_edges_from_the_vacuum_eV": {"r²SCAN+rVV10": {"highest_filled": -4.67, "lowest_empty": -3.19}, "HSE06-D3(BJ)": {"highest_filled": -4.84, "lowest_empty": -3.02}}, "dipole_e_Å": 0.02}, {"state": "the leaving gas", "is": "a molecule of C₆H₁₅N", "lengths_Å": {"H67–N80": 1.02}, "stiff_vibrations_per_cm": [1308, 1337, 1347, 1493, 2900, 3010, 3470], "bonded_neighbours_Å": {"H67": "N80 1.02", "N80": "H67 1.02, C78 1.46, C81 1.46"}, "loewdin_charges_e": {"H67": 0.28, "N80": -0.43, "mean of all atoms": 0.03}, "homo_lumo_gap_eV": {"r²SCAN+rVV10": 5.03, "HSE06-D3(BJ)": 5.45}}]}, "structures": {"about": "Positions in Å of the reacting groups and the atoms that hold them, with the vacuum along +z. The slab is periodic in its plane, so two bonded atoms may be printed a cell apart. The minima and saddles are r²SCAN+rVV10's.", "the path's start": "Ge40 -5.99 8.08 14.08; Ge42 -4.00 4.61 14.05; Ge43 -2.00 8.08 14.06; Ge49 -3.99 6.92 14.83; H67 -3.96 6.87 16.37; Si73 -4.82 8.59 18.38; H74 -5.30 9.59 19.38; H75 -6.02 8.15 17.62; H76 -3.88 9.29 17.47; C77 -1.88 5.97 18.65; C78 -2.54 7.24 19.17; C79 -2.11 7.54 20.61; N80 -4.00 7.23 19.02; C81 -4.73 6.11 19.64; C82 -5.86 6.59 20.54; C83 -5.24 5.13 18.58; H84 -2.18 5.09 19.24; H85 -2.15 5.79 17.61; H86 -0.79 6.05 18.72; H87 -2.18 8.07 18.55; H88 -2.44 6.75 21.29; H89 -2.54 8.48 20.96; H90 -1.02 7.61 20.69; H91 -4.02 5.57 20.27; H92 -6.62 7.12 19.96; H93 -5.49 7.27 21.30; H94 -6.35 5.75 21.03; H95 -4.42 4.75 17.97; H96 -5.76 4.28 19.04; H97 -5.95 5.63 17.92", "saddle 1": "Ge40 -5.92 8.04 14.12; Ge42 -4.01 4.67 14.09; Ge43 -2.06 8.04 14.08; Ge49 -3.98 6.89 15.13; H67 -3.96 6.90 17.00; Si73 -4.79 8.74 18.05; H74 -4.98 9.51 19.30; H75 -6.09 8.33 17.49; H76 -3.94 9.48 17.12; C77 -1.71 6.01 18.34; C78 -2.42 7.35 18.49; C79 -2.06 8.04 19.80; N80 -3.90 7.20 18.32; C81 -4.55 6.14 19.17; C82 -5.62 6.69 20.10; C83 -5.11 5.05 18.28; H84 -1.92 5.33 19.16; H85 -1.97 5.53 17.40; H86 -0.63 6.18 18.33; H87 -2.11 7.99 17.66; H88 -2.39 7.45 20.66; H89 -2.51 9.03 19.87; H90 -0.98 8.16 19.87; H91 -3.76 5.73 19.80; H92 -6.48 7.09 19.55; H93 -5.24 7.47 20.77; H94 -6.00 5.88 20.72; H95 -4.33 4.61 17.65; H96 -5.55 4.25 18.88; H97 -5.89 5.44 17.62", "saddle 2": "Ge40 -5.93 8.04 14.10; Ge42 -4.01 4.67 14.09; Ge43 -2.06 8.05 14.08; Ge49 -3.98 6.91 15.11; H67 -3.07 5.48 17.40; Si73 -4.41 7.60 17.62; H74 -4.75 7.70 19.09; H75 -5.81 7.79 17.13; H76 -3.57 8.82 17.42; C77 -0.67 5.65 18.44; C78 -1.81 6.67 18.50; C79 -1.80 7.46 19.80; N80 -3.17 6.08 18.22; C81 -3.85 5.27 19.29; C82 -5.14 4.74 18.70; C83 -3.01 4.12 19.84; H84 -0.62 5.02 19.33; H85 -0.75 5.01 17.56; H86 0.27 6.20 18.36; H87 -1.66 7.36 17.67; H88 -1.91 6.80 20.67; H89 -2.58 8.21 19.83; H90 -0.83 7.96 19.89; H91 -4.08 5.98 20.09; H92 -4.92 4.04 17.89; H93 -5.79 5.52 18.30; H94 -5.71 4.20 19.46; H95 -2.19 4.46 20.46; H96 -3.66 3.50 20.46; H97 -2.61 3.50 19.03", "the path's end": "Ge40 -5.98 8.07 14.05; Ge42 -3.99 4.62 14.10; Ge43 -2.01 8.07 14.06; Ge49 -3.99 6.92 14.92; H67 -1.72 4.36 17.88; Si73 -4.07 7.29 17.28; H74 -4.79 6.23 18.01; H75 -4.85 8.55 17.43; H76 -2.71 7.55 17.82; C77 0.43 5.09 19.19; C78 -0.96 5.73 19.18; C79 -1.32 6.36 20.52; N80 -2.04 4.87 18.69; C81 -2.72 3.93 19.60; C82 -3.81 3.23 18.80; C83 -1.82 2.89 20.27; H84 0.53 4.32 19.95; H85 0.64 4.65 18.22; H86 1.19 5.85 19.38; H87 -0.91 6.56 18.46; H88 -1.32 5.62 21.33; H89 -2.30 6.83 20.49; H90 -0.58 7.12 20.78; H91 -3.19 4.53 20.38; H92 -3.38 2.60 18.02; H93 -4.47 3.95 18.32; H94 -4.41 2.59 19.45; H95 -1.10 3.34 20.95; H96 -2.42 2.18 20.85; H97 -1.26 2.32 19.52"}, "notes_on_the_results": {"doubts": ["Another proposed path, which might be lower, came to nothing in DFT. What stays took another site."]}, "run_times": ["search for the step's paths with the learned potential PET-MAD and D3(BJ) (97 atoms): 2,878 s on 16 vCPUs (AMD EPYC).", "first guesses at the step's saddles with the learned potential PET-MAD and D3(BJ) (97 atoms): 203 s on 16 vCPUs (Intel Xeon).", "searches for saddles and their ends with a learned potential, and not DFT, 3 runs (97 atoms): 9 to 200 s each on one shared H100.", "turning groups about their bonds, with no energies: 3 s on 4 vCPUs (AMD EPYC).", "relaxations with a learned potential, and not DFT, 2 runs (75 to 97 atoms): 15 to 19 s each on one shared H100.", "checks of the proposed structures with the learned potential PET-MAD and D3(BJ), 2 runs (97 atoms): 122 to 165 s each on 8 vCPUs (AMD EPYC).", "r²SCAN+rVV10 relaxation in our DFT code, with the learned potential PET-MAD choosing the steps, 9 runs (72 to 97 atoms): 35 to 244 s each on 16 vCPUs (AMD EPYC, Intel Xeon).", "r²SCAN+rVV10 single point in our DFT code, with a search for lower electronic states, 15 runs (72 to 97 atoms): 84 to 449 s each on 16 vCPUs (AMD EPYC, Intel Xeon).", "r²SCAN+rVV10 relaxation of a molecule in our DFT code, with the learned potential PET-MAD choosing the steps, 3 runs (22 to 25 atoms): 31 to 45 s each on 8 vCPUs (AMD EPYC, Intel Xeon).", "r²SCAN+rVV10 single point of a molecule in our DFT code, with a search for lower electronic states, 3 runs (22 to 25 atoms): 49 to 64 s each on 8 vCPUs (AMD EPYC, AMD EPYC 9755, Intel Xeon).", "r²SCAN+rVV10 search for saddles and their ends in our DFT code, with the learned potential PET-MAD choosing the steps (97 atoms): 3,095 s on 16 vCPUs (AMD EPYC).", "search for the lowest product with the learned potential PET-MAD and D3(BJ) (97 atoms): 175 s on 16 vCPUs (Intel Xeon).", "rev-vdW-DF2 single point of a molecule in our DFT code, with a search for lower electronic states, 2 runs (22 to 25 atoms): 27 to 36 s each on 8 vCPUs (AMD EPYC, Intel Xeon).", "RPBE single point of a molecule in our DFT code, with a search for lower electronic states, 2 runs (22 to 25 atoms): 16 s each on 8 vCPUs (AMD EPYC, Intel Xeon).", "HSE06-D3(BJ) single point of a molecule in our DFT code, with a search for lower electronic states (25 atoms): 13 s on one H200.", "ωB97M-V single point of a molecule in our DFT code, with a search for lower electronic states (25 atoms): 14 s on one H200.", "HSE06-D3(BJ) single point of a molecule in our DFT code, with a search for lower electronic states (22 atoms): 87 s on 16 vCPUs (Intel Xeon).", "ωB97M-V single point of a molecule in our DFT code, with a search for lower electronic states (22 atoms): 18 s on one H100.", "rev-vdW-DF2 single point in our DFT code, with a search for lower electronic states (72 atoms): 56 s on 16 vCPUs (AMD EPYC).", "RPBE single point in our DFT code, with a search for lower electronic states (72 atoms): 53 s on 16 vCPUs (AMD EPYC).", "HSE06-D3(BJ) single point in our DFT code, with a search for lower electronic states (72 atoms): 20 s on one H200.", "ωB97M-V single point in our DFT code, with a search for lower electronic states (72 atoms): 49 s on one H200.", "rev-vdW-DF2 single points on 5 structures in our DFT code, with a search for lower electronic states (97 atoms): 2,092 s on 16 vCPUs (Intel Xeon).", "RPBE single points on 5 structures in our DFT code, with a search for lower electronic states (97 atoms): 1,134 s on 16 vCPUs (Intel Xeon).", "HSE06-D3(BJ) single points on 5 structures in our DFT code, with a search for lower electronic states (97 atoms): 4,417 s on 16 vCPUs (AMD EPYC).", "ωB97M-V single points on 5 structures in our DFT code, with a search for lower electronic states (97 atoms): 297 s on one H100.", "r²SCAN+rVV10 force constants by finite differences in our DFT code, 6 runs (72 to 97 atoms): 253 to 3,898 s each on 16 vCPUs (AMD EPYC, Intel Xeon).", "r²SCAN+rVV10 force constants by finite differences in our DFT code, 2 runs (22 to 25 atoms): 192 to 372 s each on 8 vCPUs (AMD EPYC, Intel Xeon)."]}